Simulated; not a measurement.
{"formula": "BaCrN3", "space_group": "Cmcm", "property": "magnetic moments under pressure", "method": {"name": "r²SCAN, from cells of slightly less and more volume with the shape and atoms relaxed, at 0 K", "program": "dft", "known_error": "In our tests of r²SCAN on three strongly magnetic metals, the net moment's fall with pressure was within 12% of the measured one in two of them, but three times too small in YFe₂, and in 29 crystals whose d ln m/d ln V was 1 or more, another meta-GGA found no magnetic order in half, and typically differed by a factor of two in the rest."}, "notes": ["The remaining notes are on the crystal's structure and ground state.", "r²SCAN can give a metal moments that are too large, or that the real one lacks, and can choose the wrong order."], "caution": "Some of these results are doubtful; see the notes after them.", "values": {"log_moment_slope_with_log_volume": 1.76, "hydrostatic_bulk_modulus_GPa": 91.9}, "structure": {"cell": {"a": 4.208, "b": 12.636, "c": 5.726}, "sites": [["Ba", "4c", 0, 0.3657, 0.25], ["Cr", "4c", 0, 0.0842, 0.25], ["N", "4a", 0, 0, 0], ["N", "8g", 0.1533, 0.671, 0.25]], "relaxed_in": "r²SCAN", "starting_structure": "a calculated one from the Open Quantum Materials Database"}, "ground_state": {"method": "r²SCAN", "program": "dft", "energy_above_hull_meV_per_atom": 61, "magnetic_order": "ferromagnetic", "kind_of_order_is_decided_in_this_method": false}, "notes_on_the_results": {"notes": ["With 2% less and more volume (steps of 0.02 in ln V), and the shape and atoms relaxed, in the same magnetic order, the pressure changes by +1.93 and −1.75 GPa, which is a bulk modulus of 91.9 GPa. Each 1% of volume changes a by 0.24%, b by 0.42% and c by 0.33%.", "The integral of the spin density's size, which is 0.45 μB per atom, changes by −3.32% when squeezed and by +3.74% when stretched, so d ln m/d ln V is 1.76. The net moment changes by −0.001 and −0.001 μB per formula unit.", "Its elastic constants didn't settle whether the structure is mechanically stable, and these results are for it with its symmetry kept.", "The remaining notes are on the crystal's structure and ground state.", "Another structure of this formula, one from Alexandria in space group P2_1/m, lies 11 meV per atom below the crystal.", "The magnetic order is undecided, since the lowest states are too close to rank with confidence.", "The ground state's bands, in r²SCAN, touch or overlap only slightly, and that functional can close a real gap."]}, "run_times": {"this_property": ["r²SCAN relaxation in a fixed cell, 6 runs (10 atoms, 576 k-points, spin-polarised): from 17 s (1 step) to 68 s (5 steps) on 16 vCPUs (Intel Xeon), summing to 3.9 min."]}}